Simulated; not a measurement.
{"material": "YB₂ on BAs(001)", "family": "metallic compounds on III–V and II–VI semiconductors", "design": {"semiconductor": "BAs", "face": "(001)", "contact": "YB2"}, "name": "YB₂ on BAs(001)", "semiconductor": "BAs", "semiconductor_face": "(001)", "contact": "YB2", "contact_structure": "relaxed from COD 1510853", "contact_space_group": "P6/mmm", "spin": "none, so any magnetic order is left out", "terminating_element": null, "segregated_element": null, "method": "Periodic cells of alternating semiconductor and contact, each with two interfaces and its own orientation of the contact, which takes the strain. The learned potential PET-MAD chose each cell's endings and arrangement. Our DFT code then relaxed all but the semiconductor's middle in r²SCAN (PAW, 480 eV). A barrier joins r²SCAN's Fermi level to the bulk's HSE06 band edges through the electrostatic potential in that middle, with spin–orbit coupling in the valence edge. It and the interface energy are means of the cell's two interfaces. The interface energy is against the bulk semiconductor and the strained contact, whose strain energy is the learned potential's, at the chemical potentials given, which are in the middle of any range that is left free, and against the pure element for any added atoms. That with no reservoir has each cell at the potentials that favour it least, of those that the two crystals allow. A relaxation has settled once its forces are under 0.12 eV/Å and the next step promises under 0.03 eV, or once they are under 0.35 eV/Å and two steps have gained under 0.03 eV.", "check_against_measurements": {"summary": "This method failed its comparison with measurements on such contacts. Against 47 published barriers of cleanly laid contacts on III–V crystals, nearly all pure metals and two on an antimony-covered face, it was 0.30 eV off (root mean square), and 0.19 eV too low on average. The difference between two contacts on one crystal was 0.22 eV off, which is worse than the 0.17 eV of predicting none, though the difference between two semiconductors under one metal did beat that. These compounds, the ordered alloys and interface energies are unchecked. So these values are this method's, and aren't known to be a real contact's.", "properties": {}}, "notes": ["with one cell, the barrier is that of the arrangement found, and another search could give a different one", "arsenic's chemical potential is against its layers as r²SCAN relaxed them, which lie much further apart than in grey arsenic", "every interface is clean and at 0 K; the search lets the outer 3 to 4 Å of each crystal mix, which for a reactive metal can take up most or all of the contact, as that may be only 11 Å thick", "the search is short and can miss the lowest arrangement, and the barriers have no image lowering or band bending", "the k-mesh is shifted to leave out the zone's centre, so states at a band's very edge aren't sampled; a negative barrier means that the Fermi level lies in the band, and its size is rough", "VASP supplied the band edges' small steps from the k-mesh to the true extrema, and the spin–orbit shift"], "electron_barrier_eV": 1.3, "hole_barrier_eV": 0.46, "hse06_band_gap_eV": 1.76, "interface_energy_J_per_m2": 1.16, "interface_energy_with_no_reservoir_J_per_m2": 1.16, "values_are": "means over the cells", "cells_without_a_result": 0, "barrier_standard_error_eV": 0.14, "barrier_standard_error_is": "from the 0.14 eV by which such a contact's cells usually scatter", "chemical_potentials_against_the_elements_eV": {"B": -0.1, "As": -0.1, "Y": -1.72}, "cells": [{"contact_face": "(10-11)", "contact_strains_percent": [-0.4, -3.3], "area_angstrom2": 45.8, "formula": "As44B74Y15", "electron_barrier_eV": 1.3, "hole_barrier_eV": 0.46, "interface_energy_J_per_m2": 1.16, "k_mesh": [4, 4, 1], "largest_force_eV_per_angstrom": 0.069, "relaxation_settled": true, "thickest_mixed_layer_angstrom": 0.0, "contact_atoms": 49, "contact_atoms_over_3.6_angstrom_from_the_semiconductors": 27, "structure_from_the_learned_potential": {"lattice_angstrom": [[6.769, 0.0, 0.0], [0.0, 6.769, 0.0], [1.599, -2.934, 38.353]], "species": ["B", "B", "B", "B", "Y", "Y", "B", "B", "Y", "B", "B", "As", "As", "As", "As", "B", "B", "B", "B", "As", "As", "As", "As", "B", "B", "B", "B", "As", "As", "As", "As", "B", "B", "B", "B", "As", "As", "As", "As", "B", "B", "B", "B", "As", "As", "As", "As", "B", "B", "B", "B", "As", "As", "As", "As", "B", "B", "B", "B", "As", "As", "As", "As", "B", "B", "B", "B", "As", "As", "As", "As", "B", "B", "B", "B", "As", "As", "As", "As", "B", "B", "B", "B", "As", "As", "As", "As", "B", "B", "B", "B", "As", "As", "As", "As", "B", "B", "Y", "B", "B", "Y", "B", "Y", "B", "B", "B", "B", "B", "B", "Y", "Y", "Y", "B", "B", "B", "B", "B", "B", "Y", "Y", "Y", "B", "B", "B", "B", "B", "B", "Y", "Y", "Y", "B", "B", "B"], "cartesian_positions_angstrom": [[1.904, 4.767, -14.483], [6.499, 0.254, -14.481], [4.174, 2.552, -14.272], [5.792, 1.768, -13.878], [3.87, 6.691, -13.879], [1.601, 2.151, -13.81], [1.196, 6.243, -13.792], [3.364, 4.126, -13.766], [6.082, 4.448, -13.656], [2.059, 4.745, -12.733], [5.121, 1.901, -12.432], [1.75, 6.713, -11.62], [5.123, 6.746, -11.425], [1.652, 3.291, -11.277], [5.023, 3.482, -11.193], [0.055, 6.754, -10.285], [3.423, 6.757, -10.239], [3.334, 3.405, -10.089], [6.75, 3.406, -10.087], [0.039, 1.659, -8.99], [3.365, 1.67, -8.982], [0.011, 5.112, -8.962], [3.356, 5.109, -8.954], [5.085, 1.662, -7.805], [5.071, 5.111, -7.786], [1.697, 1.669, -7.764], [1.684, 5.106, -7.753], [5.082, 3.384, -6.615], [1.694, 3.385, -6.588], [5.074, 0.006, -6.57], [1.688, 0.006, -6.55], [3.391, 3.384, -5.397], [3.386, 6.773, -5.372], [-0.003, 3.384, -5.395], [-0.007, 6.773, -5.37], [3.388, 5.076, -4.19], [3.387, 1.697, -4.187], [-0.002, 5.075, -4.188], [-0.002, 1.698, -4.186], [5.077, 1.692, -2.992], [5.077, 5.077, -2.992], [1.692, 1.692, -2.992], [1.692, 5.077, -2.992], [5.077, 3.384, -1.795], [5.077, 6.769, -1.795], [1.692, 3.384, -1.795], [1.692, 6.769, -1.795], [0.0, 6.769, -0.598], [0.0, 3.384, -0.598], [3.384, 6.769, -0.598], [3.384, 3.384, -0.598], [0.0, 1.692, 0.598], [0.0, 5.077, 0.598], [3.384, 1.692, 0.598], [3.384, 5.077, 0.598], [1.692, 5.077, 1.795], [1.692, 1.692, 1.795], [5.077, 5.077, 1.795], [5.077, 1.692, 1.795], [1.692, 6.769, 2.992], [1.692, 3.384, 2.992], [5.077, 6.769, 2.992], [5.077, 3.384, 2.992], [3.381, 3.383, 4.188], [3.381, 6.768, 4.186], [0.002, 3.382, 4.191], [0.002, 6.767, 4.187], [3.379, 5.078, 5.382], [3.378, 1.689, 5.383], [0.005, 5.078, 5.386], [0.005, 1.686, 5.386], [5.073, 1.689, 6.566], [5.073, 5.079, 6.566], [1.694, 5.077, 6.592], [1.693, 1.683, 6.596], [5.072, 3.386, 7.746], [5.072, 0.0, 7.762], [1.694, 3.382, 7.785], [1.695, 6.761, 7.811], [6.741, 3.391, 8.949], [3.409, 3.377, 8.962], [6.734, 0.002, 8.981], [3.417, 6.756, 9.001], [6.738, 1.718, 10.147], [6.733, 5.064, 10.161], [3.411, 1.707, 10.176], [3.42, 5.036, 10.186], [1.673, 5.091, 11.284], [1.672, 1.738, 11.28], [5.093, 1.653, 11.437], [5.09, 5.018, 11.486], [1.596, 0.05, 12.386], [1.782, 3.417, 12.47], [5.106, 6.722, 12.624], [5.116, 3.323, 12.811], [3.173, 6.742, 13.635], [0.335, 3.004, 13.928], [0.631, 5.747, 14.836], [5.61, 3.864, 14.978], [0.953, 1.698, 14.956], [2.929, 3.455, 15.0], [3.312, 6.035, 15.065], [5.159, 1.191, 15.076], [2.528, 0.883, 15.454], [4.826, 5.328, 15.668], [0.313, 3.155, 15.676], [1.116, 3.949, 17.104], [3.376, 1.673, 17.052], [5.642, 6.139, 17.082], [5.238, 3.504, 17.501], [0.736, 1.251, 17.445], [2.971, 5.784, 17.476], [2.622, 3.171, 17.806], [4.878, 0.897, 17.805], [0.372, 5.425, 17.837], [3.43, 3.97, 19.39], [5.69, 1.711, 19.389], [1.172, 6.228, 19.394], [0.802, 3.595, 19.77], [3.057, 1.339, 19.759], [5.31, 5.854, 19.782], [4.945, 3.223, 20.161], [0.426, 0.969, 20.144], [2.685, 5.48, 20.156], [5.758, 4.033, 21.743], [1.231, 1.772, 21.708], [3.483, 6.292, 21.738], [3.15, 3.672, 22.043], [5.401, 1.407, 22.094], [0.867, 5.94, 22.062], [0.517, 3.27, 22.464], [2.705, 1.025, 22.442], [4.982, 5.537, 22.492]]}, "structure_relaxed_in_r2scan": {"lattice_angstrom": [[6.769, 0.0, 0.0], [0.0, 6.769, 0.0], [1.73, -2.911, 38.45]], "species": ["B", "B", "B", "B", "Y", "Y", "B", "B", "Y", "B", "B", "As", "As", "As", "As", "B", "B", "B", "B", "As", "As", "As", "As", "B", "B", "B", "B", "As", "As", "As", "As", "B", "B", "B", "B", "As", "As", "As", "As", "B", "B", "B", "B", "As", "As", "As", "As", "B", "B", "B", "B", "As", "As", "As", "As", "B", "B", "B", "B", "As", "As", "As", "As", "B", "B", "B", "B", "As", "As", "As", "As", "B", "B", "B", "B", "As", "As", "As", "As", "B", "B", "B", "B", "As", "As", "As", "As", "B", "B", "B", "B", "As", "As", "As", "As", "B", "B", "Y", "B", "B", "Y", "B", "Y", "B", "B", "B", "B", "B", "B", "Y", "Y", "Y", "B", "B", "B", "B", "B", "B", "Y", "Y", "Y", "B", "B", "B", "B", "B", "B", "Y", "Y", "Y", "B", "B", "B"], "cartesian_positions_angstrom": [[1.746, 4.809, -14.53], [6.329, 0.287, -14.539], [4.016, 2.611, -14.472], [5.592, 1.796, -13.918], [3.712, 6.75, -13.865], [1.418, 2.175, -13.81], [1.03, 6.254, -13.854], [3.219, 4.152, -13.856], [5.9, 4.476, -13.721], [1.984, 4.787, -12.751], [5.268, 1.87, -12.346], [1.735, 6.7, -11.622], [5.129, 6.73, -11.444], [1.668, 3.312, -11.302], [5.074, 3.488, -11.215], [0.061, 6.745, -10.278], [3.44, 6.739, -10.253], [3.362, 3.389, -10.115], [6.782, 3.403, -10.083], [0.045, 1.656, -8.999], [3.378, 1.659, -9.006], [0.028, 5.103, -8.965], [3.371, 5.094, -8.976], [5.093, 1.655, -7.816], [5.083, 5.107, -7.792], [1.71, 1.658, -7.778], [1.703, 5.1, -7.762], [5.087, 3.377, -6.622], [1.701, 3.376, -6.6], [5.079, 0.001, -6.577], [1.7, -0.002, -6.559], [3.394, 3.38, -5.403], [3.391, 6.77, -5.375], [0.004, 3.38, -5.402], [0.002, 6.77, -5.379], [3.39, 5.072, -4.193], [3.389, 1.694, -4.19], [-0.0, 5.073, -4.193], [-0.0, 1.694, -4.19], [5.077, 1.692, -2.992], [5.077, 5.077, -2.992], [1.692, 1.692, -2.992], [1.692, 5.077, -2.992], [5.077, 3.384, -1.795], [5.077, 6.769, -1.795], [1.692, 3.384, -1.795], [1.692, 6.769, -1.795], [0.0, 6.769, -0.598], [0.0, 3.384, -0.598], [3.384, 6.769, -0.598], [3.384, 3.384, -0.598], [0.0, 1.692, 0.598], [0.0, 5.077, 0.598], [3.384, 1.692, 0.598], [3.384, 5.077, 0.598], [1.692, 5.077, 1.795], [1.692, 1.692, 1.795], [5.077, 5.077, 1.795], [5.077, 1.692, 1.795], [1.692, 6.769, 2.992], [1.692, 3.384, 2.992], [5.077, 6.769, 2.992], [5.077, 3.384, 2.992], [3.382, 3.374, 4.19], [3.383, 6.758, 4.186], [0.005, 3.373, 4.192], [0.004, 6.757, 4.188], [3.385, 5.065, 5.386], [3.384, 1.674, 5.385], [0.008, 5.065, 5.39], [0.008, 1.673, 5.388], [5.08, 1.667, 6.569], [5.08, 5.057, 6.572], [1.701, 5.055, 6.597], [1.7, 1.664, 6.598], [5.084, 3.356, 7.751], [5.08, -0.024, 7.77], [1.706, 3.355, 7.792], [1.704, 6.738, 7.817], [6.753, 3.349, 8.953], [3.426, 3.342, 8.969], [6.744, -0.032, 8.985], [3.427, 6.728, 9.009], [6.761, 1.679, 10.166], [6.752, 5.02, 10.157], [3.426, 1.673, 10.197], [3.427, 5.002, 10.189], [1.684, 5.034, 11.274], [1.696, 1.683, 11.304], [5.117, 1.604, 11.441], [5.109, 4.98, 11.465], [1.601, -0.027, 12.406], [1.772, 3.374, 12.492], [5.131, 6.678, 12.623], [5.148, 3.3, 12.811], [3.229, 6.532, 13.522], [0.301, 3.036, 13.943], [0.624, 5.867, 14.885], [5.618, 3.968, 15.025], [0.947, 1.784, 15.03], [2.926, 3.58, 14.993], [3.292, 6.164, 15.087], [5.113, 1.284, 15.044], [2.488, 0.983, 15.642], [4.817, 5.428, 15.711], [0.288, 3.243, 15.716], [1.095, 4.043, 17.142], [3.327, 1.752, 17.103], [5.606, 6.229, 17.132], [5.199, 3.584, 17.519], [0.664, 1.332, 17.506], [2.94, 5.877, 17.499], [2.582, 3.258, 17.871], [4.834, 0.979, 17.863], [0.338, 5.51, 17.896], [3.395, 4.055, 19.436], [5.658, 1.8, 19.427], [1.146, 6.318, 19.439], [0.769, 3.684, 19.812], [3.022, 1.42, 19.815], [5.291, 5.935, 19.815], [4.905, 3.299, 20.192], [0.396, 1.05, 20.188], [2.659, 5.57, 20.191], [5.732, 4.124, 21.76], [1.197, 1.854, 21.734], [3.458, 6.375, 21.756], [3.131, 3.761, 22.108], [5.381, 1.526, 22.12], [0.838, 6.016, 22.117], [0.489, 3.347, 22.492], [2.671, 1.093, 22.49], [4.96, 5.628, 22.526]]}}], "run_times": ["structure search with the learned potential PET-MAD (133 atoms): 383 s on 16 vCPUs (Intel Xeon).", "r²SCAN relaxation in our DFT code (133 atoms): 103 s on 16 vCPUs (AMD EPYC).", "r²SCAN single point in our DFT code (133 atoms): 289 s on 16 vCPUs (AMD EPYC)."]}